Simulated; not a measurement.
{"formula": "KCuNiF6", "space_group": "Imma", "property": "magnetocrystalline anisotropy and orbital moments", "method": {"name": "r²SCAN with spin–orbit coupling, by second variation with a local stand-in for r²SCAN's exchange–correlation kernel in the spins' response", "program": "dft", "known_error": "On insulators with first-row d³ or high-spin d⁵ ions in our tests, it missed the measured anisotropy by up to 0.35 meV per magnetic atom."}, "notes": ["The finest k-mesh has 1,728 points, with 143 empty bands and a smearing of 0.1 eV.", "An element's sites are numbered as they come in the structure.", "The remaining notes are on the crystal's structure and ground state.", "In our tests on five chlorides and bromides, the gap in r²SCAN with a U was up to 1.5 eV too narrow. We have tested no fluoride, whose gap may be several eV too narrow.", "r²SCAN+U can choose the wrong magnetic order, or give one to a crystal that really has none.", "Where Cu is beyond divalent, the gap and the moments can be false: r²SCAN with a U gave both to LaCuO₃, whose films are paramagnetic metals (Wang et al., arXiv:2504.07369, 2025)."], "caution": "Some of these results are doubtful; see the notes after them.", "structure": {"cell": {"a": 7.074, "b": 7.103, "c": 10.139}, "sites": [["K", "4e", 0, 0.25, 0.6063], ["Cu", "4a", 0, 0, 0], ["Ni", "4c", 0.25, 0.25, 0.25], ["F", "4e", 0, 0.25, 0.3306], ["F", "4e", 0, 0.25, 0.9323], ["F", "16j", 0.1933, 0.0474, 0.1235]], "relaxed_in": "r²SCAN+U (U = 3 eV on Cu and 2.4 eV on Ni)", "starting_structure": "a calculated one from the Alexandria database"}, "values": {"anisotropy_constant_MJ_per_m3": null}, "ground_state": {"method": "r²SCAN+U", "program": "dft", "energy_above_hull_meV_per_atom": 20, "magnetic_order": "ferrimagnetic"}, "notes_on_the_results": {"notes": ["None of the figures below is given as a value, since r²SCAN loses the gap that the crystal has in its ground state.", "Spin–orbit coupling is added to the collinear state by second variation. In r²SCAN the spin moments within atomic spheres are Cu −1.13, Ni 1.66, F1 0.08, F2 −0.18, F3 −0.07 μB. This calculation leaves out the U, so its moments and gap differ from the ground state's. The magnetic atoms are taken to be those of Cu and Ni.", "The easiest direction comes out as a. Spins along b cost 0.384 meV per magnetic atom more, and along c, the hardest, 0.406. The barrier between the first two is K = 0.97 MJ/m³, to within about 0.22 from the k-points and their smearing.", "Orbital moments within atomic spheres, in second variation, with the spins along a and then along b, and positive where parallel to the atom's spin: Cu 0.070 and 0.071; Ni 0.105 and 0.078; F1 0.003 and −0.002; F2 −0.002 and 0.000 μB.", "In the calculated order, spins are parallel out to 3.54 Å, and opposed in all of the Cu–Ni pairs at 3.56 Å. The real crystal's pattern can be another."]}, "run_times": {"this_property": ["r²SCAN single point with force-theorem magnetic anisotropy, 3 runs (18 atoms, spin-polarised): from 91 s (6×6×6 k-mesh) to 4.9 min (6×6×6 k-mesh, 12×12×12 k-mesh for the non-self-consistent bands) on 16 vCPUs (Intel Xeon), summing to 8.8 min.", "pymatgen, Ewald sums of magnetic dipoles: 1 s on 4 vCPUs (AMD EPYC).", "Together these used 2.3 vCPU-hours."]}}